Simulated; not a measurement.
{"formula": "Sc3Hf2Cu3", "space_group": "Immm", "property": "plasma frequency and Fermi velocity", "method": {"name": "r²SCAN", "program": "The DFT code and BoltzTraP2 26.3.1", "known_error": "In our tests on 28 metals, its plasma frequencies missed the measured ones by 13% in the median and were mostly too high, most of all in the magnets Fe and FeSn, at 1.7 and 2.6 times the measured."}, "notes": ["BoltzTraP2 interpolated the bands from 1728 irreducible k-points. The sums over the Fermi surface are at 300 K, without spin–orbit coupling. The plasma frequency is Drude's, unscreened. All electrons are taken to have one mean free path λ, which isn't calculated. Correlations that make electrons heavier are left out."], "values": {"plasma_frequency_eV": 3.39, "rms_fermi_velocity_1e5_m_per_s": 2.88, "resistivity_times_mean_free_path_1e-16_ohm_m2": 13.8, "lowest_plasma_frequency_eV": 2.74, "highest_plasma_frequency_eV": 3.99, "resistivity_times_mean_free_path_along_best_axis_1e-16_ohm_m2": 11.5, "resistivity_times_mean_free_path_along_worst_axis_1e-16_ohm_m2": 17.8}, "structure": {"cell": {"a": 3.222, "b": 4.716, "c": 19.412}, "sites": [["Sc", "2a", 0, 0, 0], ["Sc", "4j", 0.5, 0, 0.3801], ["Hf", "4i", 0, 0, 0.2282], ["Cu", "2c", 0.5, 0.5, 0], ["Cu", "4j", 0.5, 0, 0.1142]], "relaxed_in": "r²SCAN", "starting_structure": "a calculated one from the Alexandria database"}, "ground_state": {"method": "r²SCAN", "program": "dft", "energy_above_hull_meV_per_atom": 50, "magnetic_order": "none"}, "notes_on_the_results": {"notes": ["The plasma frequency is 3.99 eV along a, 3.32 along b and 2.74 along c, with a root mean square of 3.39. On their own k-mesh, these sums have 0.98 states per eV and atom at the Fermi level.", "The resistivity times λ is 11.5 × 10⁻¹⁶ Ω m² along a, 13.6 along b and 17.8 along c, with a harmonic mean of 13.8."]}, "run_times": {"this_property": ["r²SCAN single point with band energies (8 atoms, 336 k-points, bands at 98 k-points): 22 s on 4 vCPUs (AMD EPYC).", "r²SCAN single point with band energies, 7 runs (8 atoms, 336 k-points): from 14 s (bands at 268 k-points) to 22 s (bands at 864 k-points) on 16 vCPUs (AMD EPYC), summing to 2.0 min.", "BoltzTraP2, band interpolation and Boltzmann transport, 4 runs (8 atoms, 7 bands): from 3 s (98 irreducible k-points) to 17 s (1,728 irreducible k-points) on 4 vCPUs (AMD EPYC), summing to 29 s.", "Together these used 36 vCPU-minutes."]}}